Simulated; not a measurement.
{"material": "amorphous SiO₂/largely crystalline HfO₂ with an oxide layer of 50% In and 50% Sn", "family": "dipole layers between amorphous silica and largely crystalline hafnia", "design": {"dopant": "Sn", "codopant": "In", "share": 50}, "added_cations_1e14_per_cm2": {"In": 3.63, "Sn": 3.63}, "method": "Learned potentials made this structure. NEP89 quenched the two films, and PET-MAD relaxed them, and then, with every mass set to 25 u, melted the middle of the stack at 5000 K, held it at 3200 K for 4.5 ps, cooled it to 1400 K in 9 ps and then to 100 K, and relaxed it. r²SCAN at 500 eV (PAW, Γ point, dipole correction) then relaxed it for up to 12 steps, towards 0.12 eV/Å. Atoms tagged 0 stayed where the potentials put them, and those tagged 2 moved as one body. The undoped stacks' and crystalline oxides' values were calculated beforehand in the DFT code, with the same PAW files. A threshold shift is the vacuum step of a blank, which is the same stack with a layer of HfO₂, less this stack's.", "check_against_measurements": "This method missed its check: for six elements, differences between mean shifts were 0.32 V off, where 0.25 was allowed and predicting no change gives 0.44. That supports a large change's direction, and not its size. The other quantities are unchecked. No measured shift was compared for In. No measured shift was compared for Sn.", "limits": "There is no silicon channel, gate metal or fixed charge, and the layer was put at the interface by hand. The potentials have no explicit long-range electrostatics. PET-MAD's energies favour large dipoles more than r²SCAN's do, so it probably exaggerates differences between layers. The slab's free faces can set its gap. The melt's height is fixed by an assumed volume for each oxide, which the added thickness mostly repeats.", "note": "This is one small glass. Its step scatters from glass to glass by 0.6 to 1.2 V, depending on the layer, so only the mean of many is a prediction. A state's shares are as the DFT code divides it among the atoms, and another division would give other shares.", "zero_of_the_shifts": "The blank only adds HfO₂ to HfO₂, which should shift nothing, yet its vacuum step lies 0.26 ± 0.05 V from that of the stack with no layer, for an unknown cause. So the zero of these shifts is unsure by about that much, and those from the blank were mostly more negative than the measured ones. This layer's mean shift is negative from the blank and positive from the stack with no layer, so the calculation doesn't show which way it moves a threshold.", "threshold_shift_of_all_cells_V": {"mean": -0.106, "standard_error": 0.069, "cells": 125, "mean_from_the_stack_with_no_layer": 0.149}, "r2SCAN": {"vacuum_step_hafnia_less_silica_eV": -1.145, "slab_gap_eV": 1.98, "highest_filled_state_shares": {"O": 0.94, "Si": 0.0, "Hf": 0.05, "In": 0.0, "Sn": 0.0}, "lowest_empty_state_shares": {"O": 0.55, "Si": 0.02, "Hf": 0.02, "In": 0.09, "Sn": 0.33}, "threshold_shift_V": -0.448, "largest_force_left_eV_per_angstrom": 0.259, "dopants": {"In": {"effective_coordination_number": 4.51, "oxygen_bond_angstrom": 2.136, "share_of_its_oxygens_on_Si": 0.33, "share_of_its_oxygens_on_Hf": 0.4}, "Sn": {"effective_coordination_number": 4.13, "oxygen_bond_angstrom": 1.99, "share_of_its_oxygens_on_Si": 0.2, "share_of_its_oxygens_on_Hf": 0.53}}, "Si_O_Si_bridges": 44, "oxygens_on_one_Si": 9, "O_O_bonds": 0}, "structure_from_the_learned_potentials": {"cell_angstrom": [10.5, 10.5, 29.0], "elements": "O O O Si O O Si O O Si Si Si O O Si Si O Si O Si O Si Si Si O O Si O Si O O O Si Si O O Si O O Si O O Si O O O O O O O O O O Si O Si Si O O Si O O O O O O O O Si O O O O O O O Hf Hf Hf Hf Hf Hf O Hf O Hf O O O O Hf O Hf O O O Hf O O Hf O O O O O O Hf Hf O O O O Hf Hf O O O O O O O O O O Hf O O O O O Hf Hf Hf Hf O Hf O Hf O O O O O Hf O In O Sn O O O In O O O O Sn O Sn In O Sn In O O O", "tags": "1001000010000011101111011111001000101000010000101111001100011000011101012112222121111112122211222211221111112121212121112122212122112222121212211111111111111111111111", "positions_angstrom": [[3.792, 9.144, 12.095], [1.394, 6.51, 7.383], [8.62, 4.161, 5.125], [0.953, 5.78, 10.316], [8.257, 10.079, 8.665], [5.277, 7.773, 5.597], [3.845, 8.242, 6.165], [9.301, 0.424, 6.564], [4.9, 8.635, 9.857], [4.896, 7.31, 8.876], [1.675, 0.043, 8.751], [8.517, 4.153, 8.253], [9.757, 8.275, 7.297], [2.667, 0.768, 7.714], [8.531, 9.914, 10.306], [6.33, 1.492, 11.134], [1.576, 2.296, 11.261], [6.628, 7.547, 6.451], [4.548, 6.048, 9.809], [4.057, 9.801, 10.636], [3.697, 2.448, 9.607], [7.671, 7.564, 12.281], [4.367, 3.67, 6.168], [3.924, 7.813, 16.172], [10.043, 10.254, 10.757], [7.28, 5.943, 15.863], [8.821, 4.874, 11.26], [10.336, 5.422, 11.447], [2.022, 5.938, 6.0], [6.277, 7.185, 8.018], [7.772, 5.937, 11.974], [3.202, 4.806, 6.034], [3.911, 0.792, 6.703], [8.727, 9.536, 7.215], [6.338, 2.442, 9.759], [3.847, 7.892, 7.769], [4.584, 8.04, 12.986], [3.892, 2.138, 5.745], [4.679, 3.568, 7.757], [0.535, 7.675, 8.103], [0.061, 2.708, 6.294], [8.886, 3.384, 11.924], [7.195, 4.681, 5.796], [7.486, 8.92, 6.383], [1.434, 8.998, 8.347], [0.747, 5.16, 5.283], [1.623, 1.466, 14.624], [3.81, 9.864, 5.922], [0.13, 6.888, 9.451], [7.67, 0.584, 11.022], [6.233, 8.102, 12.864], [1.568, 4.392, 9.669], [7.202, 4.192, 7.334], [10.064, 4.243, 5.945], [8.774, 7.715, 13.528], [3.661, 5.83, 11.189], [5.148, 2.332, 8.686], [7.341, 6.294, 5.734], [0.371, 0.977, 8.55], [2.573, 3.264, 10.453], [2.621, 10.327, 10.081], [2.702, 7.331, 5.411], [9.688, 4.899, 7.396], [8.979, 2.593, 8.37], [5.714, 4.137, 5.318], [2.221, 6.558, 10.96], [3.451, 4.257, 11.44], [8.368, 4.798, 9.709], [9.943, 1.676, 7.418], [4.315, 6.52, 12.487], [5.21, 1.019, 7.699], [5.059, 0.527, 10.897], [10.077, 0.82, 23.875], [3.158, 7.08, 20.087], [0.806, 2.047, 17.668], [1.328, 3.213, 21.859], [3.081, 4.631, 22.34], [1.328, 1.968, 23.446], [8.334, 7.213, 23.45], [6.714, 0.499, 18.779], [6.58, 4.632, 22.339], [8.311, 3.164, 19.791], [8.284, 1.713, 18.357], [8.364, 8.316, 19.807], [9.515, 3.702, 14.951], [10.019, 0.514, 18.402], [1.409, 6.934, 18.307], [8.339, 8.462, 21.867], [2.967, 9.174, 16.524], [1.33, 5.741, 22.059], [10.081, 9.877, 22.353], [1.332, 8.462, 21.866], [1.464, 2.895, 19.63], [6.443, 1.822, 20.193], [10.084, 8.509, 23.829], [3.079, 8.511, 23.823], [8.329, 1.966, 23.445], [3.078, 3.263, 23.815], [4.295, 0.744, 14.64], [1.089, 7.954, 16.491], [10.078, 3.262, 23.82], [4.829, 0.492, 22.056], [10.107, 9.62, 20.222], [5.552, 9.539, 17.929], [0.752, 9.342, 17.983], [4.21, 7.399, 17.892], [6.98, 8.335, 16.877], [3.149, 5.736, 18.566], [4.831, 5.745, 22.052], [10.263, 1.81, 19.959], [6.577, 3.262, 23.81], [3.199, 4.434, 20.196], [3.078, 9.879, 22.349], [4.612, 8.513, 19.607], [3.084, 6.068, 23.868], [8.497, 4.432, 18.093], [8.332, 0.489, 22.06], [8.967, 8.18, 16.077], [9.327, 1.076, 13.553], [5.492, 7.667, 15.816], [3.079, 0.822, 23.871], [6.646, 4.32, 20.209], [1.327, 0.49, 22.062], [4.827, 3.219, 21.856], [6.579, 9.88, 22.348], [6.516, 9.476, 20.269], [6.581, 6.069, 23.867], [9.679, 0.645, 16.309], [8.335, 3.213, 21.858], [8.332, 5.742, 22.056], [1.325, 8.376, 19.758], [4.845, 3.09, 19.694], [4.828, 1.968, 23.44], [4.832, 7.215, 23.446], [10.08, 6.067, 23.872], [10.081, 4.628, 22.344], [9.922, 7.066, 19.7], [1.331, 7.214, 23.451], [5.547, 1.826, 17.701], [6.582, 8.511, 23.82], [3.026, 9.608, 20.079], [4.83, 8.467, 21.864], [6.577, 0.822, 23.869], [10.226, 5.501, 18.46], [8.082, 8.46, 10.981], [6.65, 4.35, 17.02], [2.705, 6.709, 16.063], [8.995, 6.335, 15.09], [7.17, 7.293, 18.603], [6.344, 2.232, 12.543], [0.856, 9.142, 14.815], [10.262, 1.572, 11.709], [3.766, 8.409, 14.37], [4.828, 4.494, 18.076], [10.486, 6.127, 16.363], [3.187, 1.969, 19.56], [5.749, 1.154, 15.818], [6.673, 2.891, 15.43], [0.191, 2.238, 15.726], [9.189, 9.848, 14.758], [10.057, 4.374, 20.175], [2.612, 10.24, 14.811], [7.959, 2.719, 13.739], [1.462, 4.472, 18.298], [8.302, 9.671, 18.298], [7.093, 10.182, 15.68]]}, "structure_after_r2SCAN": {"cell_angstrom": [10.5, 10.5, 29.0], "elements": "O O O Si O O Si O O Si Si Si O O Si Si O Si O Si O Si Si Si O O Si O Si O O O Si Si O O Si O O Si O O Si O O O O O O O O O O Si O Si Si O O Si O O O O O O O O Si O O O O O O O Hf Hf Hf Hf Hf Hf O Hf O Hf O O O O Hf O Hf O O O Hf O O Hf O O O O O O Hf Hf O O O O Hf Hf O O O O O O O O O O Hf O O O O O Hf Hf Hf Hf O Hf O Hf O O O O O Hf O In O Sn O O O In O O O O Sn O Sn In O Sn In O O O", "tags": "1001000010000011101111011111001000101000010000101111001100011000011101012112222121111112122211222211221111112121212121112122212122112222121212211111111111111111111111", "positions_angstrom": [[3.801, 9.116, 12.151], [1.394, 6.51, 7.383], [8.62, 4.161, 5.125], [0.993, 5.78, 10.308], [8.257, 10.079, 8.665], [5.277, 7.773, 5.597], [3.845, 8.242, 6.165], [9.301, 0.424, 6.564], [4.871, 8.587, 9.92], [4.896, 7.31, 8.876], [1.675, 0.043, 8.751], [8.517, 4.153, 8.253], [9.757, 8.275, 7.297], [2.667, 0.768, 7.714], [8.555, 9.919, 10.271], [6.354, 1.483, 11.16], [1.546, 2.289, 11.171], [6.628, 7.547, 6.451], [4.538, 5.988, 9.707], [4.054, 9.8, 10.67], [3.7, 2.416, 9.589], [7.766, 7.567, 12.11], [4.367, 3.67, 6.168], [4.171, 7.536, 16.013], [10.062, 10.237, 10.738], [7.587, 5.15, 14.833], [8.869, 4.858, 11.228], [10.386, 5.4, 11.436], [2.022, 5.938, 6.0], [6.277, 7.185, 8.018], [7.834, 5.944, 11.909], [3.202, 4.806, 6.034], [3.911, 0.792, 6.703], [8.727, 9.536, 7.215], [6.33, 2.419, 9.771], [3.847, 7.892, 7.769], [4.736, 7.948, 12.857], [3.892, 2.138, 5.745], [4.679, 3.568, 7.757], [0.535, 7.675, 8.103], [0.061, 2.708, 6.294], [8.908, 3.378, 11.882], [7.195, 4.681, 5.796], [7.486, 8.92, 6.383], [1.434, 8.998, 8.347], [0.747, 5.16, 5.283], [1.744, 1.133, 14.326], [3.81, 9.864, 5.922], [0.162, 6.894, 9.462], [7.672, 0.545, 11.016], [6.355, 8.124, 12.729], [1.61, 4.411, 9.626], [7.202, 4.192, 7.334], [10.064, 4.243, 5.945], [8.934, 7.788, 13.272], [3.703, 5.767, 11.106], [5.148, 2.332, 8.686], [7.341, 6.294, 5.734], [0.371, 0.977, 8.55], [2.573, 3.247, 10.409], [2.627, 10.306, 10.091], [2.702, 7.331, 5.411], [9.688, 4.899, 7.396], [8.979, 2.593, 8.37], [5.714, 4.137, 5.318], [2.271, 6.534, 10.967], [3.466, 4.213, 11.409], [8.388, 4.819, 9.69], [9.943, 1.676, 7.418], [4.489, 6.455, 12.321], [5.21, 1.019, 7.699], [5.068, 0.507, 10.949], [10.184, 0.713, 23.618], [3.235, 6.982, 19.831], [1.016, 1.802, 17.447], [1.434, 3.106, 21.603], [3.187, 4.523, 22.084], [1.434, 1.861, 23.19], [8.44, 7.105, 23.194], [6.827, 0.44, 18.595], [6.686, 4.524, 22.083], [8.401, 3.099, 19.519], [8.404, 1.616, 18.115], [8.487, 8.189, 19.562], [9.825, 3.453, 14.866], [10.141, 0.362, 18.194], [1.522, 6.762, 18.078], [8.446, 8.355, 21.611], [3.172, 8.926, 16.319], [1.436, 5.634, 21.803], [10.187, 9.769, 22.096], [1.438, 8.355, 21.61], [1.578, 2.767, 19.37], [6.591, 1.746, 20.002], [10.19, 8.402, 23.573], [3.186, 8.404, 23.566], [8.436, 1.858, 23.188], [3.184, 3.156, 23.559], [4.414, 0.514, 14.435], [1.353, 7.789, 16.293], [10.185, 3.154, 23.564], [4.935, 0.385, 21.8], [10.209, 9.493, 19.964], [5.576, 9.502, 17.758], [0.882, 9.16, 17.742], [4.435, 7.255, 17.725], [6.975, 8.393, 16.747], [3.27, 5.601, 18.286], [4.937, 5.638, 21.795], [10.382, 1.694, 19.716], [6.683, 3.155, 23.554], [3.31, 4.327, 19.916], [3.184, 9.772, 22.093], [4.684, 8.425, 19.422], [3.19, 5.961, 23.612], [8.567, 4.402, 17.796], [8.438, 0.382, 21.804], [8.772, 8.091, 15.807], [9.324, 1.043, 13.481], [5.765, 7.234, 15.69], [3.185, 0.715, 23.615], [6.742, 4.238, 19.936], [1.433, 0.383, 21.806], [4.933, 3.111, 21.6], [6.685, 9.772, 22.092], [6.636, 9.359, 20.024], [6.687, 5.961, 23.611], [9.87, 0.379, 16.119], [8.441, 3.106, 21.602], [8.438, 5.634, 21.8], [1.43, 8.217, 19.526], [4.956, 2.975, 19.421], [4.934, 1.861, 23.184], [4.939, 7.108, 23.19], [10.186, 5.959, 23.616], [10.187, 4.521, 22.088], [10.042, 6.944, 19.433], [1.437, 7.106, 23.195], [5.532, 1.684, 17.601], [6.688, 8.403, 23.564], [3.105, 9.509, 19.846], [4.937, 8.36, 21.608], [6.683, 0.715, 23.613], [10.342, 5.38, 18.177], [8.107, 8.419, 10.789], [6.744, 4.472, 16.696], [2.956, 6.418, 15.975], [9.043, 6.387, 14.798], [7.353, 7.158, 18.298], [6.43, 2.239, 12.553], [0.999, 8.879, 14.596], [10.251, 1.563, 11.689], [4.024, 8.143, 14.303], [4.946, 4.397, 17.778], [10.523, 6.153, 16.072], [3.299, 1.854, 19.379], [5.728, 1.102, 15.691], [6.678, 2.789, 15.386], [0.404, 1.954, 15.506], [9.234, 9.748, 14.523], [10.158, 4.272, 19.887], [2.773, 9.955, 14.547], [8.046, 2.85, 13.78], [1.56, 4.316, 17.992], [8.39, 9.574, 18.087], [7.108, 10.183, 15.581]]}, "run_times": ["melt and quench of 2 cells with the learned potential PET-MAD, 64 runs (166 atoms): 2,500 to 6,075 s each on 4 vCPUs (AMD EPYC, Intel Xeon).", "r²SCAN relaxation, 127 runs (166 atoms): 131 to 1,155 s each on 16 vCPUs (AMD EPYC, Intel Xeon).", "HSE06 single point, 4 runs (166 atoms): 437 to 1,219 s each on 16 vCPUs (AMD EPYC, Intel Xeon)."]}